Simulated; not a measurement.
{"formula": "C15H14CuIN6O2", "space_group": "P-1", "property": "effective masses", "method": {"name": "r²SCAN+rVV10 without spin–orbit coupling or phonons, as the bare bands' conductivity masses, averaged over each edge's carriers at 300 K", "program": "The DFT code and BoltzTraP2 26.3.1"}, "notes": ["A carrier's mass is the harmonic mean over directions.", "The distance to the next band is the least at one k-point, among the states within 0.1 eV of the edge.", "A density-of-states mass gives the effective density of states at 300 K, and can lie under the conductivity mass where a band isn't parabolic.", "Spin–orbit coupling on its heavy atoms can change the masses markedly.", "Values are capped at 50 mₑ. A heavier mass is only rough, and the interpolation's noise can make it far too light.", "Coordinates of k are in the reciprocal axes of the conventional cell.", "The remaining notes are on the crystal's structure and ground state.", "r²SCAN+rVV10 puts Cu's and Ag's filled d levels too high, so such a compound's gap is typically 0.6 to 1.1 eV too narrow, and can close."], "caution": "Some of these results are doubtful; see the notes after them.", "values": {"electron_mass_mₑ": 9.6, "electron_masses_by_direction_mₑ": {"at 12° from the normal to the bc plane": 5.1, "at 14° from [011]": 12, "at 10° from [01−1]": 28}, "electron_density_of_states_mass_mₑ": 8.3, "effective_density_of_conduction_states_at_300_K_per_cm3": 6e+20, "conduction_bottom_at": "zone-boundary point k = (0, 0, 0.5)", "distance_to_the_next_conduction_band_eV": 0.0, "hole_mass_mₑ": "over 50", "hole_masses_by_direction_mₑ": {"at 17° from b": "over 50", "at 21° from a": "over 50", "at 21° from the normal to the ab plane": "over 50"}, "hole_density_of_states_mass_mₑ": 16, "effective_density_of_valence_states_at_300_K_per_cm3": 1.6e+21, "valence_top_at": "zone-boundary point k = (0.5, −0.5, 0)", "distance_to_the_next_valence_band_eV": 0.15}, "structure": {"cell": {"a": 9.553, "b": 9.859, "c": 10.124, "alpha": 101.79, "beta": 96.07, "gamma": 116}, "sites": [["Cu", "2i", 0.0997, 0.1463, 0.103], ["C", "2i", 0.13, 0.7169, 0.9163], ["C", "2i", 0.1443, 0.5849, 0.8512], ["C", "2i", 0.1623, 0.7676, 0.3492], ["C", "2i", 0.22, 0.8783, 0.4933], ["C", "2i", 0.2526, 0.8388, 0.0226], ["C", "2i", 0.2774, 0.5654, 0.8891], ["C", "2i", 0.2864, 0.8202, 0.5981], ["C", "2i", 0.3104, 0.3285, 0.5847], ["C", "2i", 0.3128, 0.4606, 0.5563], ["C", "2i", 0.387, 0.8228, 0.0577], ["C", "2i", 0.3993, 0.6888, 0.9923], ["C", "2i", 0.4337, 0.338, 0.6825], ["C", "2i", 0.4298, 0.3857, 0.2742], ["C", "2i", 0.4355, 0.5204, 0.2455], ["C", "2i", 0.4452, 0.6029, 0.6303], ["O", "2i", 0.0267, 0.6241, 0.357], ["O", "2i", 0.4234, 0.8124, 0.5523], ["N", "2i", 0.0079, 0.501, 0.7506], ["N", "2i", 0.0121, 0.2979, 0.1487], ["N", "2i", 0.0823, 0.427, 0.251], ["N", "2i", 0.316, 0.2301, 0.2247], ["N", "2i", 0.365, 0.1459, 0.2816], ["N", "2i", 0.4924, 0.7556, 0.6344], ["H", "2i", 0.1209, 0.8141, 0.2737], ["H", "2i", 0.1224, 0.8955, 0.5273], ["H", "2i", 0.2107, 0.214, 0.5305], ["H", "2i", 0.2002, 0.7025, 0.5993], ["H", "2i", 0.22, 0.4539, 0.4799], ["H", "2i", 0.2532, 0.7373, 0.3176], ["H", "2i", 0.2422, 0.941, 0.0723], ["H", "2i", 0.2845, 0.4612, 0.8395], ["H", "2i", 0.3118, 0.9924, 0.4898], ["H", "2i", 0.3262, 0.9006, 0.7022], ["H", "2i", 0.3411, 0.5126, 0.1703], ["H", "2i", 0.4238, 0.2305, 0.7021], ["H", "2i", 0.4876, 0.9165, 0.1367], ["H", "2i", 0.5089, 0.6841, 0.0237], ["I", "2i", 0.1161, 0.1013, 0.8408]], "relaxed_in": "r²SCAN+rVV10", "starting_structure": "a measured one from the Crystallography Open Database"}, "ground_state": {"method": "r²SCAN+rVV10", "program": "dft", "energy_above_hull_meV_per_atom": 370, "magnetic_order": "none"}, "notes_on_the_results": {"notes": ["Holes, whose edge lies at the zone-boundary point k = (0.5, −0.5, 0): 94 mₑ at 17° from b, 260 at 21° from a and 340 at 21° from the normal to the ab plane, with a harmonic mean of 170. Their density-of-states mass, with all bands and valleys, is 16.2 mₑ. At the edge's own wavevector, the next band lies 0.17 eV lower. Among the states within 0.1 eV of the edge, that vertical distance falls to about 0.15 eV.", "The gap of these bands, 1.48 eV, is well under HSE06's with spin–orbit coupling, 2.53, so their edges may be other states than the real ones, or have other shapes.", "The remaining notes are on the crystal's structure and ground state.", "Its volume ends 7% smaller than in the measured structure from which it began. The calculation leaves out thermal and zero-point expansion."], "on_the_method": {"known_error": "We have no test on bands as narrow as its electrons' and holes', whose masses depend strongly on the functional, and whose real carriers often hop as small polarons."}}, "run_times": {"this_property": ["r²SCAN+rVV10 single point with band energies, 6 runs (78 atoms, 18 k-points): from 13 s (bands at 1 k-point) to 1.7 min (bands at 320 k-points) on 16 vCPUs (AMD EPYC), summing to 6.0 min.", "BoltzTraP2, band interpolation and Boltzmann transport (78 atoms, 8 bands, 367 irreducible k-points): 3 s on 4 vCPUs (AMD EPYC).", "Together these used 97 vCPU-minutes."]}}